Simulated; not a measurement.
{"formula": "N2TeS2", "space_group": "C2/m", "property": "lattice thermal conductivity", "of": {"temperature_K": 300}, "method": {"name": "harmonic phonons by finite displacements in r²SCAN+rVV10", "program": "Our DFT code for the forces and phonopy 4.13 for the interpolation, with our own scripts for the force constants and sums", "known_error": "In our tests of r²SCAN, 11 of 136 crystals with a measured structure had an imaginary mode, and in 7 crystals whose lowest mode was at 20i to 73i cm⁻¹, VASP's lay within 9 cm⁻¹ of it."}, "notes": ["Wavevectors q are in the reciprocal axes of the conventional cell.", "The values leave out spin–orbit coupling.", "The remaining notes are on the crystal's structure and ground state.", "Without spin–orbit coupling, a narrow gap in r²SCAN+rVV10 of a compound of Sb, Te, Hg or Tl can be too wide as well as too narrow."], "caution": "Some of these results are doubtful; see the notes after them.", "structure": {"cell": {"a": 6.567, "b": 3.785, "c": 10.066, "beta": 109.91}, "sites": [["N", "4i", 0.4575, 0, 0.5382], ["Te", "2a", 0, 0, 0], ["S", "4i", 0.248, 0, 0.8368]], "relaxed_in": "r²SCAN+rVV10", "starting_structure": "a calculated one from the Alexandria database"}, "values": {"conductivity_W_per_m_K": null}, "ground_state": {"method": "r²SCAN+rVV10", "program": "our DFT code", "energy_above_hull_meV_per_atom": 68, "magnetic_order": "none"}, "notes_on_the_results": {"notes": ["No conductivity was calculated, since the Boltzmann equation needs every phonon to be real.", "There are imaginary modes at 4 of the 6 wavevectors that were calculated. The lowest calculated mode is 80i cm⁻¹ at q = (1, 0, 1/2). It has 50% of its kinetic energy on Te and 43% on S, and moves the atoms mostly along b. S moves furthest. So the crystal would distort at 0 K, unless zero-point motion prevents it. Heat can make such a structure stable, which harmonic phonons can't show."]}, "run_times": {"this_property": ["Our DFT code, r²SCAN+rVV10 single point, 49 runs: from 5 s (5 atoms, 512 k-points) to 34 s (10 atoms, 256 k-points) on 16 vCPUs, summing to 15 min.", "Our DFT code, r²SCAN DFPT permittivity and Born charges with their ground state (5 atoms, 192 k-points, further k-points of its own for the field's response): 32 s on 16 vCPUs (Intel Xeon).", "phonopy, phonon spectrum and thermal properties from given force constants (5 atoms): 1 s on 4 vCPUs (AMD EPYC).", "phonopy, phonon density of states from given force constants (5 atoms): 2 s on 4 vCPUs (AMD EPYC).", "Together these used 4.0 vCPU-hours."]}}